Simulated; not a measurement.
{"film": "amorphous In–Ga–Zn oxide (In:Ga:Zn = 3:1:2)", "defect": "one added H", "method": "Plane-wave PAW DFT in VASP 6.6.1, with the potentials In_d, Ga_d_GW, Zn, O and H, at 450 eV, in a periodic amorphous cell of about 72 metal atoms, made self-consistent at the one k-point (¼, ¼, ¼). Each run begins with a rough one in PBEsol, which in a charged cell gives a BRMIX warning, as it starts from neutral atoms. Every run is a single point at a structure that r²SCAN relaxed in our DFT code, in a cell that a learned potential had quenched. A defect's structure is a minimum from a search about one site. It needn't be the lowest there, nor its charge the stable one. The cell has one defect for about 100 O, and a uniform background cancels any charge. Its O are matched to the perfect film's by the least movement, which also names any vacant site, and a distance from the defect is from the nearest of that site and its H. The O K edge is the absorption of X-rays by one O's 1s electron, in the dipole approximation, as the mean of three polarisations. The cell is made self-consistent, without spin, with a whole 1s electron or half of one taken from that O and from the cell, in the meta-GGA r²SCAN or LAK. With that density held, the empty levels are found at four special k-points. A line's energy is its level, plus the cost in total energy of the whole hole in the same functional, plus one constant for each method, which puts crystalline ZnO's highest peak at 537.6 eV, the median of seven published spectra, which span 1.1 eV. Lines are Gaussians, 1 eV wide at half height, and there are no vibrations or excitations of a second electron. Everything is for 528 to 548 eV. The edge is where the cross-section first reaches 0.25 Mb, the mean energy is weighted by it, and a peak is a maximum that stands out by 3% of the highest. An initial-state shift is the depth of r²SCAN's 1s level with no hole, less the mean in the perfect cell. For that, the levels of the half of the atoms that lie furthest from the defect are aligned with the perfect cell's. The O is the hydroxyl's, or at a vacancy the one within 4 Å whose level the vacancy changes most, up or down. It's compared with the O at the same site of the perfect film. A film's spectrum would be the mean over all its O. The initial-state shifts aren't corrected for the charged defect's periodic images or background. In, Ga and Zn count as bonded to O within 2.65, 2.35 and 2.5 Å, and to H within 2.45, 2.2 and 2.25, and H to O within 1.3.", "film's_making": "The film is modelled by 7 cubic, periodic and stoichiometric cells of 168 atoms, with no surface and no hydrogen of their own. A learned potential cooled each from a melt, at 10 K/ps from 1,900 to 700 K, at no pressure. 1 more of this film's cells was dropped for beginning to crystallise. r²SCAN relaxed the cells to zero pressure, though a cube keeps a shear stress of about 1 GPa, and aged them: it put a vacancy (neutral, and +2) or a proton at each O, or a hydride beside each metal atom, relaxed, undid that and relaxed again, and kept any form that was over 0.04 eV lower with no O–O or metal–metal bond. A wider search can still find lower ones. A sputtered or ALD film isn't made so, and its structure may differ.", "known_errors": "At three sites in r²SCAN with a whole hole, a 3×3×3 mesh in place of the four k-points changed the cross-section by 1% on average, and moved the edge and peaks by at most 0.1 eV, though a faint peak can come or go. No larger cell was tried, and no second code has repeated a spectrum.", "lab_check": "Six measured peaks of crystalline β-Ga₂O₃, In₂O₃ and Mg(OH)₂ were compared with our nearest ones. On the scale that we had fixed beforehand, from the highest peaks of ZnO and MgO, r²SCAN's with a whole hole were 1.0 eV off on average, or 30% of the peaks' spacing, which misses our bar of 15%. That matched different peaks of MgO, so after seeing the spectra we set the scale here on ZnO alone. On it the miss is 0.5 eV (15%) with a whole hole in either functional, which is no fresh test. Half a hole does as well on the oxides, but gives no separate first peak in the hydroxide. The heights weren't checked, and we found no measured spectrum of a film like these or of a defect.", "series": "O K edges: added H atoms in amorphous In–Ga–Zn oxide (In:Ga:Zn = 3:1:2)", "cell": {"name": "cell 7, site 103", "atoms_with_no_defect": "In36 Ga12 Zn24 O96", "side_Å": 12.89, "film's_density_g/cm³": 6.19}, "charge": "+1", "hydrogen_is": "a hydroxyl", "atoms_within_4_Å_of_the_defect_or_described_below,_by_their_numbers_in_this_cell,_xyz_in_Å": "H 168: 0.00 0.00 0.00; O 81: -0.21 -0.29 -0.90; O 118: 1.46 1.26 0.82; Zn 50: 1.73 -0.67 -1.15; O 113: -0.34 -0.60 2.38; O 73: 1.69 -1.77 0.49; Ga 46: -1.99 -0.12 1.57; In 15: -0.14 2.53 0.57; O 144: -2.66 -0.98 0.09; O 122: -1.88 1.69 1.31; In 27: -1.42 -2.17 -1.29; In 14: -1.01 0.82 -2.64; Zn 51: 1.00 0.83 2.67; O 107: -0.46 2.64 -1.58; O 132: 2.72 0.92 -1.65; In 24: 0.38 -2.66 1.99; O 103: -0.90 -3.33 0.37; O 165: -1.22 -1.22 -3.11; O 124: 1.91 -1.64 -2.88; In 0: 3.31 1.97 0.15", "O": "atom 81", "is": "a hydroxyl's O", "neighbours_(and_how_many_O_each_metal_has)": "Zn at 2.00 Å (4 O), In at 2.21 Å (5 O), In at 2.27 Å (6 O); H at 0.971 Å", "from_the_defect_Å": 0.97, "in_the_perfect_film": "Zn at 1.94 Å (4 O), In at 2.16 Å (6 O), In at 2.33 Å (6 O), In at 2.34 Å (5 O)", "moved_from_there_Å": 0.36, "initial-state_shift_in_r²SCAN_eV": 0.88, "of_which_the_change_from_the_perfect_film_eV": 1.26, "absorption_in_the_perfect_film": {"cross-section_in_Mb_at_every_0.5_eV_from_528_eV": {"r²SCAN, whole hole": "0.00 0.00 0.00 0.00 0.01 0.04 0.10 0.22 0.40 0.71 0.94 0.96 0.89 0.75 0.67 0.64 0.68 0.82 0.89 0.83 0.79 0.74 0.71 0.69 0.58 0.45 0.39 0.35 0.28 0.22 0.21 0.24 0.28 0.29 0.28 0.28 0.29 0.31 0.33 0.36 0.39", "r²SCAN, half a hole": "0.00 0.00 0.00 0.01 0.04 0.08 0.15 0.25 0.44 0.74 0.95 1.00 0.89 0.77 0.72 0.71 0.79 0.96 1.04 1.04 1.00 0.95 0.97 0.93 0.75 0.61 0.53 0.43 0.33 0.29 0.30 0.32 0.33 0.31 0.31 0.32 0.32 0.34 0.38 0.40 0.41", "LAK, whole hole": "0.00 0.00 0.00 0.00 0.01 0.04 0.11 0.23 0.42 0.70 0.90 0.93 0.87 0.74 0.68 0.63 0.66 0.79 0.84 0.79 0.76 0.72 0.68 0.65 0.56 0.44 0.37 0.34 0.28 0.22 0.21 0.23 0.27 0.29 0.28 0.28 0.30 0.30 0.32 0.35 0.38"}, "peaks_in_eV_(and_Mb)": {"r²SCAN, whole hole": "533.3 (0.97), 536.9 (0.89)", "r²SCAN, half a hole": "533.4 (1.01), 537.2 (1.04)", "LAK, whole hole": "533.4 (0.93), 536.9 (0.85)"}, "edge_eV": {"r²SCAN, whole hole": 531.61, "r²SCAN, half a hole": 531.51, "LAK, whole hole": 531.57}, "mean_energy_eV": {"r²SCAN, whole hole": 538.05, "r²SCAN, half a hole": 538.18, "LAK, whole hole": 538.03}}, "absorption_with_the_defect": {"cross-section_in_Mb_at_every_0.5_eV_from_528_eV": {"r²SCAN, whole hole": "0.00 0.00 0.00 0.00 0.00 0.00 0.00 0.00 0.01 0.04 0.09 0.20 0.39 0.66 0.93 1.09 1.20 1.18 1.09 1.13 1.12 0.98 0.79 0.64 0.67 0.67 0.58 0.53 0.49 0.42 0.36 0.33 0.31 0.30 0.30 0.34 0.39 0.45 0.45 0.46 0.52", "r²SCAN, half a hole": "0.00 0.00 0.00 0.00 0.00 0.00 0.00 0.01 0.02 0.05 0.10 0.16 0.27 0.44 0.59 0.70 0.88 1.02 1.08 1.19 1.27 1.23 1.02 0.91 0.95 0.94 0.86 0.77 0.68 0.58 0.47 0.40 0.37 0.35 0.37 0.41 0.46 0.46 0.45 0.50 0.59", "LAK, whole hole": "0.00 0.00 0.00 0.00 0.00 0.00 0.00 0.00 0.01 0.04 0.09 0.20 0.39 0.64 0.91 1.12 1.22 1.21 1.10 1.09 1.08 0.96 0.78 0.61 0.60 0.63 0.56 0.51 0.49 0.43 0.37 0.33 0.31 0.30 0.30 0.32 0.37 0.43 0.45 0.45 0.49"}, "peaks_in_eV_(and_Mb)": {"r²SCAN, whole hole": "536.2 (1.21), 537.7 (1.14), 540.2 (0.68)", "r²SCAN, half a hole": "538.2 (1.28), 540.1 (0.96)", "LAK, whole hole": "536.2 (1.24), 540.4 (0.63)"}, "edge_eV": {"r²SCAN, whole hole": 533.65, "r²SCAN, half a hole": 533.91, "LAK, whole hole": 533.67}, "mean_energy_eV": {"r²SCAN, whole hole": 539.38, "r²SCAN, half a hole": 539.94, "LAK, whole hole": 539.35}}, "change_from_the_perfect_film_eV": {"edge": {"r²SCAN, whole hole": 2.04, "r²SCAN, half a hole": 2.4, "LAK, whole hole": 2.09}, "mean energy": {"r²SCAN, whole hole": 1.33, "r²SCAN, half a hole": 1.75, "LAK, whole hole": 1.32}}, "run_times": ["r²SCAN ground state, with core levels and field gradients, in VASP, 2 runs (168 to 169 atoms): 625 to 721 s each on 16 vCPUs (AMD EPYC).", "r²SCAN single point with a core hole, and its absorption at that density, in VASP, 2 runs (168 to 169 atoms): 1,778 to 2,512 s each on 16 vCPUs (AMD EPYC).", "r²SCAN single point with half a core hole, and its absorption at that density, in VASP, 2 runs (168 to 169 atoms): 2,089 to 2,566 s each on 16 vCPUs (AMD EPYC, Intel Xeon).", "LAK single point with a core hole, and its absorption at that density, in VASP, 2 runs (168 to 169 atoms): 2,338 to 3,071 s each on 16 vCPUs (AMD EPYC).", "LAK ground state, with core levels and field gradients, in VASP, 2 runs (168 to 169 atoms): 563 to 786 s each on 16 vCPUs (AMD EPYC)."]}